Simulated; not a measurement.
{"property": "adsorption energy", "adsorbate": "N", "adsorbate_name": "nitrogen atom", "adsorbate_formula": "N", "surface": "TiN(111), with a full layer of NH in the places of the next N", "series": ["Adsorption of single atoms on TiN(111), with a full layer of NH in the places of the next N, changing the element", "Adsorption of NHx on TiN(111), with a full layer of NH in the places of the next N, changing the number of H", "Adsorption of N on NHx-ended nitrides, changing the nitride", "Adsorption of N on TiN(111), changing how the surface is ended"], "definition": "The energy of the slab with one adsorbate, less those of the relaxed clean slab and the free adsorbate, so that a negative one means binding. It has no zero-point, thermal or spin–orbit term.", "method": "Plane-wave PAW DFT, with a dipole correction and Gaussian smearing of 0.2 eV, extrapolated to none. r²SCAN+rVV10 relaxed the slabs at a cutoff of 570 eV with a shifted 2×2 mesh, and their energies are single points with a shifted 3×3 mesh. rev-vdW-DF2, vdW-DF2 and RPBE each relaxed the lowest structure and its references again, with no search of its own (so a looser form may be lower in it) and with the slab scaled to its own lattice, at 510 eV (570 for vdW-DF2). The free adsorbate is in a box, at Γ with 0.01 eV of smearing. The DFT code's cutoffs are the middle of a smooth edge, and its single points have its search for lower electronic states. The slab's runs have no spin, and that with the adsorbate was tested for a magnetic state.", "slab": "The slab was cut from the bulk crystal, with 7 atomic layers, of which 4 are Ti. The lowest 3 are held at the bulk's places. A held layer of O covers its back. Its cell has 48 Ti, 48 N, 12 H and 12 O, and one adsorbate on one side, which is 1.08 per nm².", "search": "The learned potential PET-MAD with D3 and another learned potential proposed poses from 128 starts and 8 further moves. DFT took a few steps in 8 trials, and went on to relax 1. The search didn't look for reactions with the surface or for sites beneath it, which may lie lower. Starts were put in contact, so a barrier may lie between the gas and a structure here.", "known_errors": "This sort of face wasn't checked against measurements. On others r²SCAN+rVV10 mostly bound small adsorbates too strongly, with mean errors of 23% for atoms, radicals and CO on bare metals, 31% for other molecules there and 41% on bare conducting compounds. Against the RPA on its own structures, on Cu, Ru, Mo and TiN, r²SCAN+rVV10 bound molecules more strongly by 0.42 eV on average (44%, in 38 cases), and atoms and radicals by 0.45 eV (12%, in 17). rev-vdW-DF2 did so by 21% and 13%. In 70 random cases, two searches that were at least as thorough as this one differed by over 0.05 eV in five (by up to 1.2 eV, or about 50%), and in a sixth only one of them found a minimum with the molecule whole. So a lower structure is missed in a few per cent or more. In 25 cases, 1.3 to 2 times the area moved the energy by 0.02 eV on average (1%), and 0.19 at most. On ten metallic faces two more held layers moved CO's and O's energies by 0.06 eV on average (2%), and by 0.13 at most.", "notes": ["The full, ordered layer is an idealised ending."], "adsorption_energy_eV": {"r²SCAN+rVV10": -3.37, "rev-vdW-DF2": -3.77, "vdW-DF2": -3.47, "RPBE": -3.35}, "the_same_from_half_of_N2_eV": {"r²SCAN+rVV10": 1.42, "rev-vdW-DF2": 1.39, "vdW-DF2": 1.65, "RPBE": 1.71}, "in_r²SCAN+rVV10": {"geometry": {"about": "A bond here is a distance within 0.4 Å of the sum of two covalent radii, or 0.3 Å with H.", "binding": "It is bonded to 1 N and 3 Ti of the surface. Within the slab 2 Ti–N bonds opened.", "bonds_to_the_surface": {"adsorbate N to surface Ti (which had 6 N among its neighbours)": {"ang": [1.99, 2.02, 2.04], "bond_index_ICOBI": [0.65, 0.55, 0.58]}, "adsorbate N to surface N (which had bonds to 1 H and 3 Ti)": {"ang": [1.36], "bond_index_ICOBI": [1.19]}}, "height_of_its_lowest_N_over_the_outermost_N_ang": -0.02, "largest_move_in_the_slab_but_for_H_ang": {"N": 1.32}, "shortest_distance_to_its_periodic_images_ang": 10.35}, "parts_of_the_energy_eV": {"straining_the_slab": 3.78, "joining_the_two_in_those_shapes": -7.15}, "rVV10's_term_within_the_whole_eV": -0.1, "bader_charges_e": {"net_on_the_adsorbate's_atoms": -0.99, "at_its_closest_bonds_before_and_after": {"surface Ti (which had 6 N among its neighbours)": [2.0, 1.96], "surface N (which had bonds to 1 H and 3 Ti)": [-1.45, -0.65]}}, "work_function_clean_and_covered_eV": [2.49, 2.98], "d_band_centre_of_the_clean_site_from_the_fermi_level_eV": {"Ti": 1.08}, "moments_muB": {"free_adsorbate": 3.0, "clean_slab": 0.0, "slab_with_the_adsorbate": 0.0, "of_which_on_the_adsorbate_by_hirshfeld": 0.0}, "vibrations": {"about": "Harmonic and unscaled. The slab is fixed but for atoms bonded to the adsorbate (unless 6.5 or more times as heavy as their partner), so some modes are partly the slab's. The zero-point change is with all of it fixed. The adsorbed list has only modes with over 12% of their kinetic energy on the adsorbate. Modes against the surface are rough, and those under 100 cm⁻¹ aren't listed.", "adsorbed_per_cm": [1157], "change_of_zero_point_energy_on_adsorption_eV": 0.12}, "structure": {"about": "In Å, from the slab's nearest atom, with z along the outward normal.", "cell_ang": [[10.347, 0.0, 0.0], [-5.174, 8.961, 0.0], [0.0, 0.0, 27.0]], "adsorbate": ["N -0.42 0.75 -1.05"], "nearest_atoms_of_the_slab": ["N 0.00 0.00 0.00", "H 0.84 0.46 0.38", "Ti -2.03 0.64 -2.21", "Ti 0.51 -0.82 -1.91", "Ti 0.52 2.14 -2.21", "N -1.19 2.12 -3.42", "N -2.93 2.15 -1.13", "N -0.34 3.65 -1.12", "H -2.85 2.07 -0.12", "N -2.90 -0.86 -1.12", "N -1.17 -0.86 -3.41", "N 1.39 0.61 -3.40", "H -0.33 3.57 -0.11", "H -2.76 -0.83 -0.12", "N 2.24 2.12 -1.11", "H 2.27 2.15 -0.10", "N -0.37 -2.43 -1.11", "N 2.35 -0.87 -1.10", "H -0.43 -2.32 -0.10", "H 2.43 -0.88 -0.09", "Ti -2.06 3.64 -2.18", "Ti -0.31 0.62 -4.63", "Ti -2.06 -2.36 -2.21", "Ti 3.13 0.65 -2.20"]}}, "as_the_other_functionals_relaxed_it": {"rev-vdW-DF2": {"lattice_longer_by_percent": 0.1, "bond_from_its_N_to_Ti_ang": 2.0}, "vdW-DF2": {"lattice_longer_by_percent": 2.5, "bond_from_its_N_to_Ti_ang": 2.04}, "RPBE": {"lattice_longer_by_percent": 1.2, "bond_from_its_N_to_Ti_ang": 2.02}}, "orbital_levels_from_the_vacuum_eV": {"about": "An empty level within 1.2 eV of the vacuum is left out.", "r²SCAN+rVV10": {"free_adsorbate": {"highest_filled": -8.85, "lowest_empty": -3.11}}}, "runs_below": "They are those on the slab with its adsorbate, and any that ran out of memory. The references' had like inputs, and are left out with their warnings. The first steps were stopped after six on purpose, which the DFT code can call a failure.", "run_times": ["relaxations with a learned potential, and not DFT (121 atoms): 4 s on one shared H100.", "search for poses with the learned potential PET-MAD-S 1.6.0 and D3 (121 atoms): 636 s on 16 vCPUs (AMD EPYC).", "r²SCAN+rVV10 first steps from several poses in the DFT code, 2 runs (121 atoms): 670 to 2,728 s each on 8 vCPUs (AMD EPYC).", "r²SCAN+rVV10 relaxation (121 atoms): 181 s on 8 vCPUs (AMD EPYC).", "r²SCAN+rVV10 forces at displaced structures, for vibrations, in the DFT code (121 atoms): 2,060 s on 8 vCPUs (AMD EPYC).", "r²SCAN+rVV10 single point (121 atoms): 955 s on 16 vCPUs (AMD EPYC).", "rev-vdW-DF2 relaxation (121 atoms): 171 s on 8 vCPUs (AMD EPYC).", "rev-vdW-DF2 single point (121 atoms): 119 s on 8 vCPUs (AMD EPYC).", "vdW-DF2 relaxation (121 atoms): 184 s on 8 vCPUs (AMD EPYC).", "vdW-DF2 single point (121 atoms): 174 s on 8 vCPUs (AMD EPYC).", "RPBE relaxation (121 atoms): 125 s on 8 vCPUs (AMD EPYC).", "RPBE single point (121 atoms): 107 s on 8 vCPUs (AMD EPYC)."]}